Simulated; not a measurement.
{"formula": "Cu2PtGa", "space_group": "Pmmn", "property": "optical response and colour of a metal", "method": {"name": "r²SCAN", "program": "dft", "known_error": "In our tests on 21 metals, its reflectance near 633 nm missed the measured one by 4 percentage points in the median, but by 19 to 28 in copper, TiN and AuAl₂, and in an earlier test by 38 in VN."}, "notes": ["The spectrum is that of independent particles, without local fields or spin–orbit coupling. The free electrons' damping isn't calculated, but taken as 0.1 eV. The transitions between bands are smeared by 0.1 eV, and their lifetimes, which would smooth peaks and dips, are left out.", "A reflectance is a flat surface's at normal incidence, and the colour is that of its mirror reflection in daylight. They and ε are means over polarisations. The film is free-standing and has that mean ε, and the sunlight is AM1.5G. The sphere is far smaller than the wavelength, and a value for a range is a mean over photon energy.", "r²SCAN puts the filled d bands of Cu too high, so any transitions from them begin too low, in a true metal by some tenths of an eV.", "The lowest plasmon is taken as the first energy at which ε₁ rises through zero with an ε₂ under 2, or under 5 if that zero is sharp. The strongest peak of energy loss can lie far higher. Over 8 eV ε₁ often grazes zero, so the plasmon can be many eV wide, and another zero could have counted. Its energy hasn't been tested against measurement."], "caution": "The crystal's structure or ground state is in some doubt; see the notes after the results.", "values": {"unscreened_plasma_energy_of_free_electrons_eV": 6.79, "least_unscreened_plasma_energy_over_polarisations_eV": 5.77, "polarisation_of_plasmon_and_onset": "along a", "lowest_plasmon_eV": 15.31, "interband_onset_eV": null, "reflectance_percent": {"450 nm": 53, "550 nm": 61, "633 nm": 64, "650 nm": 66}, "permittivity_at_633_nm": {"ε1": -9.4, "ε2": 13}, "interband_ε2": {"0.5 eV": 61, "0.75 eV": 38, "1 eV": 28, "1.25 eV": 24, "1.5 eV": 17, "2 eV": 13, "3 eV": 8.4, "5 eV": 6.9}, "plasmonic_quality_−ε1/ε2_at_633_nm": 0.7, "colour_CIELAB": {"L*": 82, "a*": -1, "b*": 7, "C*": 7}, "sunlight_absorbed_by_an_opaque_piece_percent": 30, "daylight_through_a_10_nm_film_percent": 31, "width_of_hyperbolic_range_eV": 0.0, "absorption_of_a_small_sphere_in_water_um2_per_um3": {"400 to 700 nm": 23, "700 to 1350 nm": 3.8}, "mean_interband_ε2_from_800_to_2500_nm": 32}, "structure": {"origin_choice": 2, "cell": {"a": 4.232, "b": 5.196, "c": 4.773}, "sites": [["Cu", "4e", 0.25, 0.001, 0.145], ["Pt", "2a", 0.25, 0.25, 0.6458], ["Ga", "2b", 0.25, 0.75, 0.6711]], "relaxed_in": "r²SCAN", "starting_structure": "a calculated one from the Open Quantum Materials Database"}, "ground_state": {"method": "r²SCAN", "program": "dft", "energy_above_hull_meV_per_atom": 26, "magnetic_order": "none"}, "notes_on_the_results": {"notes": ["The free electrons' plasma energy is 6.79 eV (7.7 along a, 6.7 along b and 5.8 along c). The plasmon is given for light polarised along a, where the crystal conducts best. That polarisation's ε₁ first rises through zero at 3.75 eV, but with an ε₂ of 7.1 that is too damped to count as a plasmon. The lowest zero that is sharp, or has little loss, is the plasmon at 15.31 eV.", "For light polarised along a, the ε₂ of the transitions between bands is already over 1 at 0.3 eV, the lowest energy that is looked at, so no onset is given. A clear window, in which it stays under 1 just above the plasmon, is looked for only where the plasmon lies under 5 eV.", "At 633 nm, by axis, ε is −11 + 11i along a, −12 + 17i along b and −4.8 + 12i along c. Depending on the polarisation, it reflects 70% along a, 68% along b and 55% along c, a contrast of 14 points by the unrounded values.", "The absorption of a small sphere of it in water has no strong, clear peak between 0.5 and 5 eV, but rises to 58 μm² per μm³ by 5 eV. The sphere's plasmon needs ε₁ near −3.5 and a small ε₂.", "From 5.74 eV to 7.21 eV, ε₁ is negative for one polarisation and positive for another, and that is the widest of several such stretches. But to count as hyperbolic it has to be larger in size than ε₂ in both, and no such range is 0.05 eV wide. Within that stretch it comes nearest at 6.08 eV, where ε is 0.92 + 6.1i along a, −0.94 + 6.4i along b and −0.84 + 6.5i along c.", "The remaining notes are on the crystal's structure and ground state.", "Another structure of this formula, one from Alexandria in space group I-4m2, lies 12 meV per atom below the crystal."]}, "run_times": {"this_property": ["r²SCAN single point with independent-particle optics (8 atoms, 560 k-points, 280-point k-mesh for the optics, 116 bands, k·p interpolation between the k-points): 83 s on 4 vCPUs (Intel Xeon)."]}}